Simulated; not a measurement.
{"formula": "Rb2SrNiF6", "space_group": "Fm-3m", "property": "band gap", "method": {"name": "HSE06, without phonons or spin–orbit coupling", "program": "dft", "known_error": "In our tests on 44 magnetic insulators of 3d metals, HSE06 missed the measured gap, mostly an edge of absorption, by 0.7 eV on average, and was usually too wide."}, "notes": ["Whether the gap is direct is judged in the zone of the magnetic cell, which is twice as large as the crystal's primitive cell and folds its bands.", "Excitations within a partly filled d shell can absorb light far below this gap.", "The remaining notes are on the crystal's structure and ground state.", "r²SCAN+U can choose the wrong magnetic order, or give one to a crystal that really has none."], "caution": "The crystal's structure or ground state is in some doubt; see the notes after the results.", "values": {"band_gap_eV": 6.52, "gap_type": "indirect", "least_direct_gap_eV": 6.56, "sizes_of_the_largest_moments_within_atomic_spheres_μB": {"Ni": 1.77}}, "structure": {"cell": {"a": 8.747}, "sites": [["Rb", "8c", 0.25, 0.25, 0.25], ["Sr", "4a", 0, 0, 0], ["Ni", "4b", 0.5, 0.5, 0.5], ["F", "24e", 0.2699, 0, 0]], "relaxed_in": "r²SCAN+U (U = 2.4 eV on Ni)", "starting_structure": "a calculated one from the Alexandria database"}, "ground_state": {"method": "r²SCAN+U", "program": "dft", "energy_above_hull_meV_per_atom": 39, "band_gap_eV": 5.62, "magnetic_order": "antiferromagnetic", "kind_of_order_is_decided_in_this_method": false}, "notes_on_the_results": {"notes": ["The remaining notes are on the crystal's structure and ground state.", "The magnetic order is undecided, since the lowest states are too close to rank with confidence.", "The gap depends on the order: in r²SCAN+U and on the same k-points, another state, with a net moment of 2.0 μB per formula unit, has a gap that is 0.10 eV narrower."]}, "run_times": {"this_property": ["HSE06 single point with band energies (20 atoms, 25 k-points, bands at 4 k-points, spin-polarised): 74 s on 16 vCPUs (Intel Xeon)."]}}